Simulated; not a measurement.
{"material": "amorphous SiO₂/largely crystalline HfO₂ with an oxide layer of 50% Dy and 50% Gd, at 3.6×10¹⁴ cations/cm²", "family": "thinner and thicker dipole layers between amorphous silica and largely crystalline hafnia", "design": {"dopant": "Dy", "codopant": "Gd", "share": 50, "cations": 4}, "added_cations_1e14_per_cm2": {"Dy": 1.81, "Gd": 1.81}, "method": "Learned potentials made this structure. NEP89 quenched the two films, and PET-MAD relaxed them, and then, with every mass set to 25 u, melted the middle of the stack at 5000 K, held it at 3200 K for 4.5 ps, cooled it to 1400 K in 9 ps and then to 100 K, and relaxed it. r²SCAN in VASP at 420 eV (PAW, Γ point, dipole correction) then relaxed it for up to 12 steps, towards 0.12 eV/Å. Atoms tagged 0 stayed where the potentials put them, and those tagged 2 moved as one body. A threshold shift is the vacuum step of a blank, which is the same stack with a layer of HfO₂, less this stack's. The learned potential is poor for open 4f shells, so it melted Y in place of Dy, and only the DFT relaxation tells the two apart. There Dy is trivalent, with its 4f electrons held in the core, so their levels are left out of the gap. The learned potential is poor for open 4f shells, so it melted Y in place of Gd, and only the DFT relaxation tells the two apart. There Gd is trivalent, with its 4f electrons held in the core, so their levels are left out of the gap. Our DFT code has no PAW file of Eu, Gd or Yb with 4f in the core, so VASP calculated these cells. The undoped ones are our DFT code's. The blank's layer has as many cations as this one. What HSE06 adds to the blank is taken from a blank with eight. No cell was tested for whether bonds still join the silica to the hafnia.", "check_against_measurements": "At this dose the method failed its check. With La, Al and Y, mean shifts from the blank were 0.165 V off, where predicting no shift gives 0.166, though the three came out in the measured order. From the stack with no layer, which wasn't the check's zero, they were 0.05 V off. The measured values were interpolated or scaled from other doses, and the other elements and quantities are unchecked at this one. Measured with Dy alone, in other stacks: about −0.25 V from a 1 nm cap, of which an unknown share reached the interface (Van Elshocht et al., Journal of Vacuum Science and Technology B 27, 209, 2009). Measured with Gd alone, in other stacks: about −0.35 V from a cap of unknown dose, though +0.11 V without the gate's silicon overlayer (Caraveo-Frescas et al., Applied Physics Letters, 2012).", "limits": "There is no silicon channel, gate metal or fixed charge, and the layer was put at the interface by hand. The potentials have no explicit long-range electrostatics. PET-MAD's energies favour large dipoles more than r²SCAN's do, so it probably exaggerates differences between layers. The slab's free faces can set its gap. The melt's height is fixed by an assumed volume for each oxide, which the added thickness mostly repeats.", "note": "This is one small glass. Its step scatters from glass to glass by 0.6 to 1.2 V, depending on the layer, so only the mean of many is a prediction. A state's shares are of its weight inside VASP's PAW spheres, and another division would give other shares.", "caution": "Some of these results are doubtful; see the notes after them.", "zero_of_the_shifts": "The blank only adds HfO₂ to HfO₂, which should shift nothing, yet its vacuum step lies 0.21 ± 0.05 V from that of the stack with no layer, for an unknown cause. So the zero of these shifts is unsure by about that much, and those from the blank were mostly more negative than the measured ones.", "threshold_shift_of_all_cells_V": {"mean": -0.305, "standard_error": 0.072, "cells": 127, "mean_from_the_stack_with_no_layer": -0.09}, "r2SCAN": {"vacuum_step_hafnia_less_silica_eV": -2.151, "slab_gap_eV": 3.854, "highest_filled_state_shares": {"Si": 0.01, "O": 0.97, "Hf": 0.0, "Dy": 0.03, "Gd": 0.0}, "lowest_empty_state_shares": {"Si": 0.0, "O": 0.15, "Hf": 0.85, "Dy": 0.0, "Gd": 0.0}, "threshold_shift_V": 1.484, "largest_force_left_eV_per_angstrom": 0.095, "dopants": {"Dy": {"effective_coordination_number": 4.34, "oxygen_bond_angstrom": 2.206, "share_of_its_oxygens_on_Si": 0.78, "share_of_its_oxygens_on_Hf": 0.22}, "Gd": {"effective_coordination_number": 6.14, "oxygen_bond_angstrom": 2.344, "share_of_its_oxygens_on_Si": 0.67, "share_of_its_oxygens_on_Hf": 0.67}}, "Si_O_Si_bridges": 40, "oxygens_on_one_Si": 16, "O_O_bonds": 0}, "structure_from_the_learned_potentials": {"cell_angstrom": [10.5, 10.5, 28.0], "elements": "Si O Si O O O O O O Si O O Si O O O Si O O O Si O O O Si O O O O O Si O Si Si Si Si Si Si O O O O O Si Si O O O Si O O Si O Si Si O O Si O Si O O O O Si O O O O O Si O O O O Hf O O O O Hf O O Hf O Hf Hf O O O O O Hf O Hf O Hf O Hf Hf Hf O Hf O Hf O Hf O Hf O O Hf O O Hf O Hf O O O O O O Hf Hf Hf Hf O O O O Hf O O O O O O O O O Hf O O O O O O O O Dy Gd Gd Dy", "tags": "1101011001111011100000001111101011110001110010010010100110011011100100011222211212221212111121121112121222112221121122111211122112222222111122121111111111", "positions_angstrom": [[7.816, 2.156, 14.091], [0.127, 5.627, 14.361], [9.562, 9.841, 6.567], [9.437, 3.711, 10.814], [8.583, 8.67, 5.958], [1.16, 3.879, 12.587], [3.566, 3.382, 11.566], [3.155, 3.699, 8.122], [9.185, 4.072, 5.862], [1.34, 7.139, 11.265], [1.469, 0.004, 9.689], [9.932, 1.098, 10.755], [7.184, 7.2, 9.633], [2.905, 9.26, 7.854], [3.918, 9.671, 10.305], [5.515, 3.451, 9.698], [2.622, 9.396, 9.442], [1.441, 1.63, 7.557], [7.373, 2.01, 6.041], [2.531, 6.176, 7.572], [7.741, 3.559, 6.493], [5.068, 5.57, 7.851], [2.299, 7.861, 5.631], [6.284, 1.317, 8.313], [0.89, 0.527, 11.084], [1.467, 3.075, 9.908], [8.137, 5.889, 9.496], [0.728, 5.803, 10.634], [8.116, 5.07, 12.745], [8.574, 0.166, 7.583], [7.521, 8.391, 12.6], [7.752, 3.458, 8.148], [1.207, 4.408, 14.121], [6.791, 2.598, 9.174], [4.621, 4.264, 10.749], [8.944, 2.261, 11.266], [7.122, 0.737, 7.056], [2.515, 6.272, 5.954], [0.587, 4.054, 7.577], [6.02, 8.85, 12.581], [5.58, 4.972, 11.839], [3.69, 5.407, 10.02], [2.121, 0.061, 5.653], [1.067, 1.28, 5.988], [6.614, 4.472, 12.977], [4.037, 5.784, 5.477], [10.129, 0.573, 5.654], [1.972, 7.987, 10.039], [3.575, 5.255, 8.406], [0.416, 9.106, 7.078], [8.917, 2.137, 12.89], [7.108, 8.424, 6.657], [8.03, 3.341, 15.263], [5.492, 5.781, 6.291], [1.964, 9.177, 6.528], [7.924, 7.608, 11.171], [7.887, 7.655, 14.046], [1.657, 3.068, 8.294], [7.347, 8.009, 8.217], [1.99, 3.06, 11.453], [5.662, 7.176, 10.019], [6.373, 9.893, 6.498], [2.43, 7.249, 12.464], [10.393, 7.547, 12.075], [10.209, 8.982, 12.884], [0.985, 2.749, 5.279], [1.237, 5.369, 5.406], [7.528, 2.055, 10.505], [6.233, 7.219, 6.025], [6.572, 4.59, 5.965], [0.334, 4.105, 5.976], [7.955, 4.856, 17.554], [0.841, 9.838, 12.173], [2.394, 8.19, 20.9], [0.632, 3.257, 22.715], [4.143, 7.076, 21.187], [5.889, 5.67, 20.701], [2.628, 5.214, 14.264], [0.717, 1.776, 19.077], [7.648, 0.45, 22.652], [4.422, 5.486, 15.175], [4.139, 3.261, 22.714], [0.638, 0.448, 22.658], [4.137, 1.826, 21.189], [6.539, 2.877, 13.273], [0.643, 7.074, 21.194], [7.516, 2.891, 17.223], [7.635, 3.259, 22.711], [2.678, 3.838, 18.134], [8.014, 10.064, 17.652], [9.147, 7.202, 16.577], [0.043, 8.833, 14.464], [9.386, 4.409, 22.288], [2.391, 1.528, 17.015], [6.075, 5.671, 18.556], [2.382, 0.413, 20.704], [9.447, 0.588, 18.597], [0.989, 3.321, 15.286], [4.162, 2.622, 17.371], [2.385, 4.408, 22.289], [2.163, 0.2, 18.529], [5.887, 2.941, 20.894], [9.382, 6.281, 18.294], [4.136, 5.7, 22.655], [0.633, 1.823, 21.186], [4.15, 8.509, 22.715], [6.117, 0.224, 18.495], [0.638, 6.997, 19.089], [5.888, 4.41, 22.283], [7.643, 8.509, 22.713], [5.894, 8.193, 20.892], [4.149, 7.895, 17.063], [0.369, 9.865, 18.147], [9.386, 5.669, 20.708], [2.143, 5.724, 18.539], [3.949, 7.596, 15.043], [9.396, 9.662, 22.284], [9.397, 8.191, 20.9], [9.46, 2.146, 17.245], [2.535, 6.44, 16.752], [7.606, 1.721, 19.064], [0.648, 8.506, 22.721], [5.934, 1.529, 16.968], [0.874, 2.964, 17.232], [9.273, 5.617, 11.073], [7.639, 1.825, 21.182], [5.896, 9.658, 22.284], [7.606, 6.905, 19.099], [5.731, 3.75, 18.228], [5.891, 0.416, 20.701], [7.634, 5.702, 22.661], [7.643, 7.076, 21.188], [4.14, 0.45, 22.657], [2.384, 2.937, 20.903], [9.392, 0.416, 20.697], [2.38, 5.665, 20.705], [0.291, 4.796, 17.867], [5.49, 6.233, 16.752], [4.126, 6.66, 18.945], [5.59, 9.016, 17.786], [0.637, 5.698, 22.665], [2.395, 9.659, 22.289], [4.349, 3.627, 15.728], [9.386, 2.944, 20.895], [4.191, 1.179, 18.976], [8.708, 9.552, 12.683], [7.799, 0.751, 14.856], [1.854, 1.527, 11.884], [6.182, 5.336, 14.284], [2.83, 9.224, 17.48], [8.54, 9.285, 15.571], [1.751, 7.287, 14.695], [8.461, 5.714, 15.018], [4.418, 8.011, 11.472]]}, "structure_after_r2SCAN": {"cell_angstrom": [10.5, 10.5, 28.0], "elements": "Si O Si O O O O O O Si O O Si O O O Si O O O Si O O O Si O O O O O Si O Si Si Si Si Si Si O O O O O Si Si O O O Si O O Si O Si Si O O Si O Si O O O O Si O O O O O Si O O O O Hf O O O O Hf O O Hf O Hf Hf O O O O O Hf O Hf O Hf O Hf Hf Hf O Hf O Hf O Hf O Hf O O Hf O O Hf O Hf O O O O O O Hf Hf Hf Hf O O O O Hf O O O O O O O O O Hf O O O O O O O O Dy Gd Gd Dy", "tags": "1101011001111011100000001111101011110001110010010010100110011011100100011222211212221212111121121112121222112221121122111211122112222222111122121111111111", "positions_angstrom": [[7.831, 2.108, 14.028], [0.147, 5.607, 14.323], [9.562, 9.841, 6.567], [9.435, 3.719, 10.776], [8.583, 8.67, 5.958], [1.162, 3.864, 12.547], [3.574, 3.354, 11.566], [3.155, 3.699, 8.122], [9.185, 4.072, 5.862], [1.304, 7.131, 11.227], [1.448, -0.002, 9.651], [9.917, 1.106, 10.689], [7.126, 7.194, 9.619], [2.905, 9.26, 7.854], [3.886, 9.693, 10.324], [5.486, 3.444, 9.66], [2.61, 9.4, 9.433], [1.441, 1.63, 7.557], [7.373, 2.01, 6.041], [2.531, 6.176, 7.572], [7.741, 3.559, 6.493], [5.068, 5.57, 7.851], [2.299, 7.861, 5.631], [6.284, 1.317, 8.313], [0.864, 0.521, 11.038], [1.465, 3.066, 9.902], [8.046, 5.857, 9.481], [0.684, 5.811, 10.574], [8.123, 5.045, 12.691], [8.574, 0.166, 7.583], [7.471, 8.371, 12.574], [7.752, 3.458, 8.148], [1.229, 4.395, 14.072], [6.776, 2.606, 9.162], [4.608, 4.244, 10.729], [8.942, 2.267, 11.22], [7.122, 0.737, 7.056], [2.515, 6.272, 5.954], [0.587, 4.054, 7.577], [5.982, 8.861, 12.577], [5.595, 4.944, 11.796], [3.673, 5.396, 10.022], [2.121, 0.061, 5.653], [1.067, 1.28, 5.988], [6.628, 4.43, 12.922], [4.037, 5.784, 5.477], [10.129, 0.573, 5.654], [1.957, 7.994, 10.024], [3.575, 5.255, 8.406], [0.416, 9.106, 7.078], [8.948, 2.124, 12.847], [7.108, 8.424, 6.657], [8.046, 3.284, 15.209], [5.492, 5.781, 6.291], [1.964, 9.177, 6.528], [7.874, 7.573, 11.158], [7.846, 7.639, 14.022], [1.657, 3.068, 8.294], [7.347, 8.009, 8.217], [2.0, 3.029, 11.435], [5.604, 7.212, 10.011], [6.373, 9.893, 6.498], [2.385, 7.232, 12.439], [10.355, 7.524, 12.049], [10.163, 8.973, 12.831], [0.985, 2.749, 5.279], [1.237, 5.369, 5.406], [7.502, 2.076, 10.507], [6.233, 7.219, 6.025], [6.572, 4.59, 5.965], [0.334, 4.105, 5.976], [8.031, 4.789, 17.5], [0.785, 9.828, 12.117], [2.466, 8.102, 20.786], [0.703, 3.169, 22.602], [4.215, 6.989, 21.073], [5.961, 5.582, 20.587], [2.649, 5.202, 14.208], [0.792, 1.718, 18.989], [7.719, 0.362, 22.538], [4.428, 5.456, 15.11], [4.211, 3.173, 22.6], [0.71, 0.36, 22.544], [4.209, 1.738, 21.075], [6.558, 2.832, 13.216], [0.715, 6.986, 21.08], [7.582, 2.84, 17.152], [7.707, 3.172, 22.597], [2.75, 3.781, 18.045], [8.076, 10.035, 17.586], [9.214, 7.159, 16.538], [-0.003, 8.844, 14.416], [9.458, 4.322, 22.175], [2.466, 1.48, 16.922], [6.143, 5.613, 18.457], [2.454, 0.325, 20.59], [9.525, 0.548, 18.495], [1.033, 3.302, 15.238], [4.23, 2.576, 17.267], [2.457, 4.321, 22.175], [2.245, 0.158, 18.416], [5.959, 2.853, 20.78], [9.457, 6.205, 18.224], [4.208, 5.613, 22.541], [0.705, 1.735, 21.073], [4.222, 8.421, 22.601], [6.181, 0.18, 18.389], [0.712, 6.928, 18.998], [5.96, 4.323, 22.169], [7.715, 8.422, 22.599], [5.966, 8.105, 20.778], [4.243, 7.854, 16.964], [0.443, 9.856, 18.001], [9.458, 5.582, 20.594], [2.22, 5.66, 18.443], [4.006, 7.572, 14.966], [9.468, 9.574, 22.17], [9.469, 8.103, 20.786], [9.53, 2.122, 17.179], [2.657, 6.367, 16.673], [7.67, 1.661, 18.971], [0.72, 8.418, 22.607], [6.002, 1.491, 16.885], [0.952, 2.914, 17.161], [9.239, 5.612, 11.009], [7.71, 1.738, 21.069], [5.968, 9.571, 22.17], [7.677, 6.834, 19.009], [5.786, 3.709, 18.12], [5.963, 0.329, 20.587], [7.706, 5.614, 22.547], [7.715, 6.988, 21.074], [4.212, 0.362, 22.543], [2.456, 2.85, 20.79], [9.464, 0.328, 20.583], [2.452, 5.577, 20.591], [0.378, 4.74, 17.795], [5.556, 6.189, 16.667], [4.211, 6.621, 18.863], [5.692, 8.998, 17.602], [0.709, 5.61, 22.552], [2.467, 9.571, 22.175], [4.363, 3.6, 15.651], [9.457, 2.856, 20.781], [4.258, 1.137, 18.884], [8.66, 9.528, 12.626], [7.817, 0.702, 14.792], [1.841, 1.495, 11.859], [6.186, 5.272, 14.238], [2.91, 9.147, 17.442], [8.535, 9.243, 15.517], [1.75, 7.304, 14.666], [8.465, 5.678, 14.979], [4.376, 8.04, 11.484]]}, "notes_on_the_results": {"known_limit": "Where our DFT code holds a lanthanide's 4f shell in the core, it uses pslibrary's PAW files with an added f projector. That projector was set by agreement with VASP, so a repeat in VASP isn't wholly independent. "}, "run_times": ["melt and quench of 2 cells with the learned potential PET-MAD, 64 runs (154 atoms): 1,922 to 4,210 s each on 4 vCPUs (AMD EPYC, Intel Xeon).", "r²SCAN relaxation in VASP, 128 runs (154 atoms): 624 to 10,352 s each on 16 vCPUs (AMD EPYC, Intel Xeon).", "HSE06 single point in VASP, 4 runs (154 atoms): 999 to 1,909 s each on 16 vCPUs (AMD EPYC, Intel Xeon)."]}